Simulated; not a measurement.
{"formula": "Li2CaGeO4", "space_group": "I-42m", "property": "point defect", "of": {"defect": "Ge vacancy"}, "method": {"name": "HSE06 supercell at one k-point, with the atoms held where r²SCAN left them after a search in PBEsol, and corrected for its size", "program": "VASP 6.6.1, with our DFT code for the band gap and the permittivities, and pydefect 0.10.1 for the correction"}, "notes": ["Charges from +4 to −4 were calculated, in a supercell of 64 atoms whose images lie 9.8 Å apart. There, at one mean-value k-point, away from Γ, VASP relaxed 60 defect structures with PBEsol, and then, with r²SCAN, the best at each charge that the defect held. A relaxation stops, often at its first step in the second functional, once it is predicted to gain under 4 meV more in the first or 8 meV in the second, and that gain is counted. One that runs out of steps may have up to 50 meV left. The size correction (after Kumagai and Oba) uses a static permittivity of 8.2 to 12.1 by axis.", "At a charge of −2 or above, the vacancy's holes can bond the anions around it in many ways. So further starting structures brought those anions together, or moved one towards the empty site. The most promising new structures, if any, were also relaxed in r²SCAN, and count where it finds them clearly lower. A still lower one isn't ruled out.", "Only the nearest neighbours are listed, so longer bonds may be left out.", "The remaining notes are on the crystal's structure and ground state.", "The gap in r²SCAN is typically 20 to 30% too narrow, by our tests."], "caution": "Some of these results are doubtful; see the notes after them.", "structure": {"cell": {"a": 5.124, "c": 6.583}, "sites": [["Li", "4d", 0, 0.5, 0.25], ["Ca", "2a", 0, 0, 0], ["Ge", "2b", 0, 0, 0.5], ["O", "8i", 0.2019, 0.2019, 0.3508]], "relaxed_in": "r²SCAN", "starting_structure": "a measured one from the Crystallography Open Database"}, "values": {"host_band_gap_eV": 6.17, "stable_charges": [2, 1, 0, -2, -4], "further_charges_may_be_stable": true, "transition_levels": [{"charges": "+2/+1", "above_valence_band_eV": 1.99, "below_conduction_band_eV": 4.19}, {"charges": "+1/0", "above_valence_band_eV": 2.15, "below_conduction_band_eV": 4.02}, {"charges": "0/-2", "above_valence_band_eV": 3.2, "below_conduction_band_eV": 2.97}, {"charges": "-2/-4", "above_valence_band_eV": 3.71, "below_conduction_band_eV": 2.46}]}, "ground_state": {"method": "r²SCAN", "program": "our DFT code", "energy_above_hull_meV_per_atom": 0, "magnetic_order": "none"}, "notes_on_the_results": {"notes": ["VASP then ran HSE06 on eight of the defect's structures and on the perfect cell, with the atoms held. Those are the states that were stable in r²SCAN or might become so, and the hybrid hasn't tested any other charge. The valence-band top is the perfect cell's highest level, moved by r²SCAN's step from its k-point to the true top, and the gap of 6.2 eV is HSE06's by our DFT code.", "A hybrid can put a charge's structures and spins in another order than r²SCAN does, and tends to favour bonds between anions. So any other one that r²SCAN had relaxed was to be repeated too, if by r²SCAN's differences of energy it would come within 0.2 eV of being stable in HSE06, within 0.5 eV at a charge that HSE06 hadn't yet run, or within 0.8 eV where it has more such bonds than r²SCAN's choice. That added two runs, at a charge of +3 and −2. For the charge of −2, a state with one more such bond and no unpaired electron lies 0.33 eV below the first one that HSE06 ran, and takes its place. r²SCAN had put it about as low as its own choice.", "As the Fermi level rises through the gap, the defect's charge goes from +2 to +1, then 0, then −2, then −4. (+2/+1) lies 1.99 eV above the valence-band top and 4.19 eV below the conduction-band bottom. (+1/0) lies 2.15 eV above the valence-band top and 4.02 eV below the conduction-band bottom. (0/−2) lies 3.20 eV above the valence-band top and 2.97 eV below the conduction-band bottom. It takes more than one electron at once (negative U), and there the charge −1 lies 0.11 eV higher. (−2/−4) lies 3.71 eV above the valence-band top and 2.46 eV below the conduction-band bottom. It takes more than one electron at once, but a charge between may be stable, so a negative U isn't shown.", "At a charge of −4, its 4 nearest O (at first 1.76 Å away) move about 0.55 Å outwards. At a charge of −2, its 4 nearest O (at first 1.76 Å away) move by up to 0.7 Å outwards and 0.3 Å inwards, and two O have formed a bond of 1.53 Å. At a charge of 0, one O atom nearby moves 1.7 Å, into the empty site, and then has 2 O at 1.47 Å, while one other O atom moves 0.9 Å away from the site. At a charge of +1, with one unpaired electron and 97% of the atoms' spin on four O, one O atom nearby moves 1.1 Å, and then has 1 O at 1.42 Å, while 3 other O atoms move 0.6 to 1.1 Å, and 4 atoms have between them formed 2 O–O bonds of 1.42 Å. At a charge of +2, one O atom nearby moves 1.4 Å towards the site, and then has 2 O at 1.44 Å, while one other O atom moves 1.4 Å towards the site, and 4 atoms have between them formed 3 O–O bonds of 1.44 Å.", "At a charge of −1, HSE06 leaves a force of 1.4 eV/Å, net of any in the perfect cell, on an atom of a localised state that misses being stable by 0.11 eV, so that state might gain up to some tenths of an eV by relaxing.", "The study in r²SCAN has these doubts, which the hybrid hasn't tested. With the Fermi level at the conduction-band bottom, Li on Ge's site and a distant vacancy of Li together cost 2.3 eV less, so there this vacancy may turn into such a pair.", "The charge +1 is stable by only 0.08 eV, which is within this method's error, so it may not be stable at all. HSE06 often makes so wide a gap too narrow, by a few tenths of an eV or, in the widest, by over 2 eV, so levels may lie further from one edge or both than is given, and one just inside the true gap may be missed.", "Separate calculations, on this crystal or similar ones, suggest that, at a charge of −2, −3 or −4, the vacancy may have a lower structure than this search found, in which an atom of another element has left its own site for the empty one. So the values that this is estimated to change most aren't given, and others may be off by some tenths of an eV. The other values and notes are for the structures that were found, which may persist behind a barrier that wasn't calculated."], "on_the_method": {"known_error": "This sort of defect wasn't checked systematically, but donors' levels deeper than 0.1 eV were 0.3 eV from measured ones on average, and anion vacancies' 0.5 eV."}}, "run_times": {"this_property": ["Our DFT code, r²SCAN single point (8 atoms, 5×5×5 k-mesh): 5 s on 4 vCPUs (AMD EPYC).", "Our DFT code, HSE06 single point with band energies (8 atoms, 75 k-points, bands at 3 k-points): 18 s on 16 vCPUs (AMD EPYC).", "Our DFT code, r²SCAN single point with band energies (8 atoms, 6×6×6 k-mesh, bands at 4 k-points): 7 s on 4 vCPUs (AMD EPYC).", "Our DFT code, r²SCAN DFPT Γ-point phonons, permittivity and Born charges with their ground state (8 atoms, 5×5×5 k-mesh, further k-points of its own for the field's response): 22 s on 4 vCPUs (AMD EPYC).", "pydefect, finite-size charge corrections, 65 runs: 1 to 4 s each on 4 vCPUs, summing to 2.3 min.", "Its runs, timed or not, include those on the perfect crystal, and the semilocal search for the defect's structures."]}}